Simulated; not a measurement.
{"formula": "Nb6InAl", "space_group": "Pm-3", "property": "optical response and colour of a metal", "method": {"name": "r²SCAN", "program": "dft", "known_error": "In our tests on 21 metals, its reflectance near 633 nm missed the measured one by 4 percentage points in the median, but by 19 to 28 in copper, TiN and AuAl₂, and in an earlier test by 38 in VN."}, "notes": ["The spectrum is that of independent particles, without local fields or spin–orbit coupling. The free electrons' damping isn't calculated, but taken as 0.1 eV. The transitions between bands are smeared by 0.1 eV, and their lifetimes, which would smooth peaks and dips, are left out.", "A reflectance is a flat surface's at normal incidence, and the colour is that of its mirror reflection in daylight. They and ε are means over polarisations. The film is free-standing and has that mean ε, and the sunlight is AM1.5G. The sphere is far smaller than the wavelength, and a value for a range is a mean over photon energy. The dip is the lowest clear local minimum from 390 to 750 nm, and its place is only rough.", "The lowest plasmon is taken as the first energy at which ε₁ rises through zero with an ε₂ under 2, or under 5 if that zero is sharp. The strongest peak of energy loss can lie far higher. Over 8 eV ε₁ often grazes zero, so the plasmon can be many eV wide, and another zero could have counted. Its energy hasn't been tested against measurement."], "values": {"unscreened_plasma_energy_of_free_electrons_eV": 4.03, "lowest_plasmon_eV": 19.6, "interband_onset_eV": null, "reflectance_percent": {"450 nm": 58, "550 nm": 56, "633 nm": 60, "650 nm": 60}, "permittivity_at_633_nm": {"ε1": -2.9, "ε2": 26}, "dip_in_reflectance": {"wavelength_nm": 490, "reflectance_percent": 51}, "interband_ε2": {"0.5 eV": 111, "0.75 eV": 52, "1 eV": 34, "1.25 eV": 35, "1.5 eV": 27, "2 eV": 25, "3 eV": 20, "5 eV": 10}, "plasmonic_quality_−ε1/ε2_at_633_nm": 0.11, "colour_CIELAB": {"L*": 80, "a*": 4, "b*": 0, "C*": 4}, "sunlight_absorbed_by_an_opaque_piece_percent": 37, "daylight_through_a_10_nm_film_percent": 20, "absorption_of_a_small_sphere_in_water_um2_per_um3": {"400 to 700 nm": 12, "700 to 1350 nm": 4.6}, "mean_interband_ε2_from_800_to_2500_nm": 46}, "structure": {"cell": {"a": 5.245}, "sites": [["Nb", "6f", 0.2594, 0, 0.5], ["In", "1a", 0, 0, 0], ["Al", "1b", 0.5, 0.5, 0.5]], "relaxed_in": "r²SCAN", "starting_structure": "a calculated one, made by putting other elements into a structure from the Materials Project or the Crystallography Open Database and relaxing it with the learned potential PET-OMat"}, "ground_state": {"method": "r²SCAN", "program": "dft", "energy_above_hull_meV_per_atom": 36, "magnetic_order": "none"}, "notes_on_the_results": {"notes": ["The mean ε₁ first rises through zero at 2.43 eV, but with an ε₂ of 19 that is too damped to count as a plasmon. The lowest zero that is sharp, or has little loss, is the plasmon at 19.60 eV.", "Up to 8 eV, the mean ε₂ of the transitions between bands has a local peak of 26 at 2.8 eV. It is already over 1 at 0.3 eV, the lowest energy that is looked at, so no onset is given. A clear window, in which it stays under 1 just above the plasmon, is looked for only where the plasmon lies under 5 eV.", "Between 0.5 and 5 eV, a small sphere of it in water absorbs with its most prominent peak at 2.45 eV, where its cross-section for each volume is 13 μm² per μm³ and ε is 0.51 + 19i. By 5 eV that cross-section has risen further, to 52. The sphere's plasmon needs ε₁ near −3.5 and a small ε₂."]}, "run_times": {"this_property": ["r²SCAN single point with independent-particle optics (8 atoms, 432 k-points, 73 empty bands, k·p interpolation between the k-points): 5.6 min on 4 vCPUs (AMD EPYC)."]}}